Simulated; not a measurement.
{"material": "HfO2 with uncompensated vacancies on 1.56% of the O sites, as a (111) film at -2% biaxial strain", "wanted": "its permittivity, stiffness and piezoelectric constants", "series": ["HfO2 with n uncompensated anion vacancies, in a cell of 32 formula units, as a (111) film at -2% strain: the number n changes", "Fluorite oxides with 1 uncompensated anion vacancy, in a cell of 32 formula units, as a (111) film at -2% strain: the host changes", "HfO2 with 1 uncompensated anion vacancy, in a cell of 32 formula units, as a (111) film: the strain changes"], "method": "Plane-wave PAW DFT in our DFT code, at 0 K, in a neutral periodic cell of 32 formula units, Hf32O63, with a smooth cutoff centred at 570 eV (510 in HSE06). Structures were searched with the learned potential PET-MAD, and relaxed on the forces of r²SCAN+rVV10. Vacancies and guest anions are on the lowest sites that a search of each stress-free phase found. The search for the tetragonal phase leans against forms in which Hf and Zr lose their eighth bond, so such a form can lie lower. The film is a bulk cell with no surfaces, whose plane is held at this strain from the same composition's stress-free polar phase (positive is tensile). It can stretch and shear out of that plane. The other phases are clamped to that plane, each in the lowest of the orientations that fit it best. One that wasn't found may last in an orientation that fits less well. Values in r²SCAN, PBEsol and LDA are each relaxed again in that functional, on its own lattice. Gaps are between the last filled and the first empty level on four k-points that include Γ, after a search for lower electronic states, and HSE06's are on the r²SCAN+rVV10 structures. Optical permittivities and Born charges are by perturbation theory, on k-points that our DFT code refines. The ions' harmonic response, the stiffness and the Berry phases are by finite differences on the k-point (¼, ¼, ¼).", "definitions": "Permittivities are relative and at fixed strain, stiffnesses are at fixed field, and piezoelectric constants are the proper ones. All are those of one domain, with no part from moving walls, hopping defects or a change of phase. Axes 1, 2 and 3 are x, y and z, which lie along or near each cell's a, b and c. In the polar phase a is the long axis, and c points along the polarisation as counted from the fluorite structure. The tetragonal phase has a cell like the fluorite's, and its fourfold axis is that of its largest shift, which is usually a. d33f is along the normal of the film, with the plane across it clamped. A mean is a third of the trace. Stiffnesses are the slopes of the stress in the strained state, and C13 is that of σ3. The effective polar frequency is that at which one vibration with all the Born charges' strength would give the ions' part of the permittivity. The shifts are means along axis 3, for a field or a strain along it, and linearity is tested only there. Coordinations are Hoppe's effective ones.", "known_errors": ["Mean errors of r²SCAN+rVV10 against measurements at room temperature, with marks that were set beforehand: monoclinic and polar fluorites' static permittivity, 17% on 4 values (mark 25%); bulk yttria-stabilised zirconia's static permittivity, 21% on 4 values (mark 20%) and 44% on 1 change with doping, which misses; doped tetragonal and cubic films' static permittivity, 41% on 6 values (mark 25%), which misses; yttria-stabilised zirconia's optical permittivity, 9% on 1 value (mark 10%).", "For HfO2 and its alloys alone, the sizes were off by these amounts: static permittivity −31 to +145% (8 values).", "For ZrO2 and its alloys alone, the sizes were off by these amounts: static permittivity −11 to +27% (6 values); optical permittivity +9% (1 value).", "Laboratories differ by up to about half on these permittivities. Stiffnesses, piezoelectric constants, strained films and uncompensated vacancies weren't checked against measurements.", "Against denser k-meshes, in one or two doped cells, the semilocal permittivities, stiffnesses and e33 moved by 0.2% at most, and the shears' e by under 2%, but the one k-point splits tetragonal HfO2's two equal principal values by up to 6%.", "In 16 polar cells VASP, along our DFT code's patterns of shifts, differed on average by 2.9% in the ions' part of ε33, 3.7% in e33 and 0.6% in C33.", "In 3 doped hafnias, the standard deviation between two or three quasi-random arrangements was 0 to 2% in the monoclinic phase's mean static permittivity, 1 to 5% in the polar one's, 18 to 39% in the tetragonal one's and 7 to 43% in e33.", "In 5 doped zirconias, the standard deviation between two or three quasi-random arrangements was 0 to 1% in the monoclinic phase's mean static permittivity, 1 to 10% in the polar one's, 2 to 7% in the tetragonal one's and 3 to 32% in e33."], "phases": {"polar orthorhombic (Pca2₁)": {"mean_static_permittivity": {"r²SCAN+rVV10": 20.0, "r²SCAN": 20.5, "PBEsol": 21.2, "LDA": 20.3}, "static_permittivity_normal_to_the_film": {"r²SCAN+rVV10": 21.4, "r²SCAN": 22.1, "PBEsol": 22.8, "LDA": 21.6}, "static_permittivity_11_22_33": {"r²SCAN+rVV10": [17.9, 21.4, 20.7], "r²SCAN": [18.3, 22.1, 21.2], "PBEsol": [19.0, 23.2, 21.5], "LDA": [18.2, 22.1, 20.4]}, "mean_optical_permittivity": {"r²SCAN+rVV10": 4.91, "r²SCAN": 4.88, "PBEsol": 5.34, "LDA": 5.37}, "e33_C_per_m2": {"r²SCAN+rVV10": -1.89, "r²SCAN": -1.67, "PBEsol": -1.81, "LDA": -2.03}, "e31_C_per_m2": {"r²SCAN+rVV10": -1.16, "r²SCAN": -1.3, "PBEsol": -1.13, "LDA": -0.98}, "e32_C_per_m2": {"r²SCAN+rVV10": -1.52, "r²SCAN": -1.48, "PBEsol": -1.47, "LDA": -1.47}, "e15_C_per_m2": {"r²SCAN+rVV10": -0.11, "r²SCAN": -0.14, "PBEsol": -0.11, "LDA": -0.07}, "e24_C_per_m2": {"r²SCAN+rVV10": 0.69, "r²SCAN": 0.7, "PBEsol": 0.74, "LDA": 0.76}, "d33f_pm_per_V": {"r²SCAN+rVV10": -2.36, "r²SCAN": -2.51, "PBEsol": -2.38, "LDA": -2.13}, "C11_C22_C33_GPa": {"r²SCAN+rVV10": [457, 428, 393], "r²SCAN": [442, 428, 403], "PBEsol": [435, 407, 376], "LDA": [468, 425, 382]}, "C23_C13_C12_GPa": {"r²SCAN+rVV10": [142, 143, 191], "r²SCAN": [143, 137, 182], "PBEsol": [139, 141, 185], "LDA": [147, 156, 204]}, "C44_C55_C66_GPa": {"r²SCAN+rVV10": [102, 110, 153], "r²SCAN": [100, 104, 147], "PBEsol": [94, 102, 144], "LDA": [99, 111, 154]}, "gap_eV": {"r²SCAN+rVV10": 2.18, "r²SCAN": 2.16, "PBEsol": 1.79, "LDA": 1.74, "HSE06": 2.85}, "lattice_constants_A": {"r²SCAN+rVV10": [5.18, 4.979, 5.002], "r²SCAN": [5.194, 4.993, 5.02], "PBEsol": [5.178, 4.98, 5.002], "LDA": [5.134, 4.939, 4.956]}, "what_explains_them_in_r²SCAN+rVV10": {"angles_deg": [88.5, 88.6, 88.7], "volume_per_cation_site_A3": 32.23, "density_g_per_cm3": 10.82, "by_element": {"Hf": {"coordination": 6.7, "bond_A": 2.115, "bader_charge_e": 2.69, "mean_born_charge_e": 5.17, "shift_against_O_pm_per_MV_per_cm": 0.64, "shift_against_O_pm_per_percent_of_strain": -1.28}, "O": {"coordination": 3.4, "bond_A": 2.114, "bader_charge_e": -1.36, "mean_born_charge_e": -2.63}}, "mean_stress_in_the_plane_GPa": -9.1, "anions'_mean_polar_shift_A": 0.307, "vacancies'_and_guest_anions'_sites": [{"what": "anion vacancy", "bonded_sites": ["Hf", "Hf", "Hf", "Hf"]}], "effective_polar_frequency_per_cm": 328, "ions'_part_of_the_permittivity_33": {"linear": 15.9, "between fields of ±1 MV/cm": 15.9}, "with_the_ions_clamped": {"e33_C_per_m2": 0.63, "C33_GPa": 469}, "ions'_part_of_e33_C_per_m2": {"linear": -2.52, "between strains of ±0.5%": -2.53}}}, "tetragonal (P4₂/nmc)": {"not_found": "It distorted past our own limits for counting it as that phase. It ended 0.33 Å rms from the pure tetragonal phase, with 0 atoms over 0.7 Å from its sites, and 39% of the way to the monoclinic phase."}, "monoclinic (P2₁/c)": {"orientation": "It has its long axis (when stress-free) at about 55° to the film's normal, its twofold axis at about 55° to the film's normal and the normal within its acute angle.", "mean_static_permittivity": {"r²SCAN+rVV10": 19.9, "r²SCAN": 20.2, "PBEsol": 20.6, "LDA": 19.8}, "static_permittivity_normal_to_the_film": {"r²SCAN+rVV10": 19.0, "r²SCAN": 19.3, "PBEsol": 19.9, "LDA": 19.2}, "static_permittivity's_principal_values": {"r²SCAN+rVV10": [14.6, 19.4, 25.7], "r²SCAN": [14.6, 19.8, 26.1], "PBEsol": [15.2, 20.1, 26.4], "LDA": [15.0, 19.2, 25.2]}, "mean_optical_permittivity": {"r²SCAN+rVV10": 4.71, "r²SCAN": 4.68, "PBEsol": 5.1, "LDA": 5.14}, "gap_eV": {"r²SCAN+rVV10": 2.17, "r²SCAN": 2.18, "PBEsol": 1.81, "LDA": 1.74, "HSE06": 2.86}, "lattice_constants_A": {"r²SCAN+rVV10": [5.011, 5.332, 5.143], "r²SCAN": [5.025, 5.35, 5.157], "PBEsol": [5.014, 5.333, 5.144], "LDA": [4.969, 5.282, 5.102]}, "what_explains_them_in_r²SCAN+rVV10": {"angles_deg": [83.3, 89.0, 86.7], "volume_per_cation_site_A3": 34.06, "density_g_per_cm3": 10.239, "by_element": {"Hf": {"coordination": 6.3, "bond_A": 2.108, "bader_charge_e": 2.69, "mean_born_charge_e": 5.13, "shift_against_O_pm_per_MV_per_cm": 0.81}, "O": {"coordination": 3.3, "bond_A": 2.112, "bader_charge_e": -1.36, "mean_born_charge_e": -2.61}}, "mean_stress_in_the_plane_GPa": -3.6, "vacancies'_and_guest_anions'_sites": [{"what": "anion vacancy", "bonded_sites": ["Hf", "Hf", "Hf", "Hf"]}], "effective_polar_frequency_per_cm": 319, "ions'_part_of_the_permittivity_33": {"linear": 20.2, "between fields of ±1 MV/cm": 20.2}}}}, "changes": {"from": "HfO2 with uncompensated vacancies on 1.56% of the O sites, as a (111) film at 0% biaxial strain", "the polar phase's static permittivity normal to the film": {"r²SCAN+rVV10": 0.3, "r²SCAN": 0.3, "PBEsol": 0.3, "LDA": 0.3, "methods_agree_on_the_sign": "yes"}, "the polar phase's e33, in C/m²": {"r²SCAN+rVV10": -0.38, "r²SCAN": -0.3, "PBEsol": -0.37, "LDA": -0.44, "methods_agree_on_the_sign": "yes"}, "the polar phase's d33 with its plane clamped, in pm/V": {"r²SCAN+rVV10": -0.72, "r²SCAN": -0.74, "PBEsol": -0.78, "LDA": -0.77, "methods_agree_on_the_sign": "yes"}, "the monoclinic phase's static permittivity normal to the film, with its long axis (when stress-free) at about 55° to the film's normal, its twofold axis at about 55° to the film's normal and the normal within its acute angle": {"r²SCAN+rVV10": -0.7, "r²SCAN": -1.0, "PBEsol": -0.6, "LDA": -0.2, "methods_agree_on_the_sign": "too close to tell", "note": "In at least one method the other case's monoclinic cell is far from its pure phase."}}, "r²SCAN+rVV10_structure_of_the_polar_phase": {"cell_A": [[10.359, 0.124, 0.135], [0.109, 9.957, 0.135], [0.109, 0.124, 10.003]], "fractional_positions": {"Hf": "0.9829 0.9928 0.9980; 0.9834 0.9919 0.5008; 0.0165 0.7584 0.7521; 0.0172 0.7585 0.2506; 0.9839 0.4920 0.0004; 0.9842 0.4920 0.4988; 0.0164 0.2579 0.7513; 0.0165 0.2579 0.2509; 0.7651 0.9886 0.7525; 0.7658 0.9897 0.2489; 0.7376 0.7623 0.9967; 0.7324 0.7597 0.5011; 0.7657 0.4896 0.7490; 0.7659 0.4897 0.2493; 0.7327 0.2605 0.0003; 0.7333 0.2589 0.5005; 0.4842 0.9923 0.9994; 0.4843 0.9919 0.4994; 0.5167 0.7588 0.7511; 0.5177 0.7584 0.2495; 0.4845 0.4934 0.9997; 0.4843 0.4921 0.4990; 0.5167 0.2587 0.7512; 0.5163 0.2586 0.2511; 0.2655 0.9892 0.7490; 0.2659 0.9890 0.2494; 0.2329 0.7595 0.0003; 0.2330 0.7599 0.5003; 0.2660 0.4893 0.7491; 0.2660 0.4894 0.2493; 0.2332 0.2600 0.0004; 0.2332 0.2595 0.5001", "O": "0.8799 0.8515 0.6306; 0.8699 0.8522 0.3754; 0.8817 0.8502 0.1179; 0.9330 0.5886 0.8170; 0.8141 0.5863 0.5649; 0.9352 0.5854 0.3127; 0.8137 0.5870 0.0653; 0.8703 0.3530 0.8754; 0.8813 0.3519 0.6248; 0.8699 0.3527 0.3756; 0.8808 0.3521 0.1248; 0.9344 0.0822 0.8119; 0.8139 0.0855 0.5641; 0.9355 0.0844 0.3129; 0.8140 0.0880 0.0664; 0.6196 0.8959 0.8737; 0.6305 0.8965 0.6244; 0.6188 0.8954 0.3733; 0.6328 0.8965 0.1238; 0.6891 0.6654 0.8129; 0.5629 0.6622 0.5653; 0.6860 0.6619 0.3174; 0.5643 0.6645 0.0617; 0.6190 0.3973 0.8738; 0.6315 0.3963 0.6248; 0.6187 0.3948 0.3738; 0.6311 0.3969 0.1250; 0.6864 0.1639 0.8171; 0.5629 0.1625 0.5651; 0.6863 0.1616 0.3163; 0.5630 0.1627 0.0651; 0.3691 0.8538 0.8756; 0.3808 0.8514 0.6246; 0.3702 0.8525 0.3753; 0.3814 0.8520 0.1243; 0.4355 0.5857 0.8129; 0.3134 0.5860 0.5644; 0.4355 0.5854 0.3122; 0.3143 0.5870 0.0656; 0.3699 0.3533 0.8755; 0.3811 0.3517 0.6243; 0.3698 0.3532 0.3756; 0.3811 0.3520 0.1246; 0.4348 0.0855 0.8131; 0.3138 0.0861 0.5656; 0.4348 0.0855 0.3135; 0.3139 0.0866 0.0653; 0.1148 0.8932 0.8741; 0.1312 0.8964 0.6250; 0.1186 0.8956 0.3741; 0.1314 0.8966 0.1247; 0.1871 0.6620 0.8166; 0.0623 0.6626 0.5652; 0.1859 0.6625 0.3165; 0.0643 0.6614 0.0663; 0.1183 0.3957 0.8736; 0.1311 0.3956 0.6251; 0.1188 0.3953 0.3739; 0.1315 0.3964 0.1251; 0.1855 0.1613 0.8170; 0.0632 0.1618 0.5653; 0.1865 0.1624 0.3161; 0.0625 0.1639 0.0640"}}, "notes_on_the_results": {"doubts": ["In every method the monoclinic cell lies 31 to 35% of the way from the pure phase to the tetragonal phase, so its permittivity can be far from an undistorted one's."]}, "run_times": ["one phase's search with PET-MAD, and its r²SCAN+rVV10 relaxations in our DFT code, 3 runs (96 atoms): 83 to 106 s each on 4 vCPUs (AMD EPYC).", "r²SCAN+rVV10 single points in our DFT code with a vacancy on each distinct site, and relaxations with steps from PET-MAD, 3 runs (95 atoms): 320 to 441 s each on 4 vCPUs (AMD EPYC).", "one phase's r²SCAN+rVV10 relaxations in our DFT code as a clamped film, with starts and steps from PET-MAD, 3 runs (95 atoms): 340 to 1,990 s each on 8 vCPUs (AMD EPYC, Intel Xeon).", "r²SCAN+rVV10 relaxations and responses to fields and strains, for 2 phases, in our DFT code (95 atoms): 3,120 s on 16 vCPUs (AMD EPYC).", "the phases relaxed again in r²SCAN, in our DFT code, with steps from PET-MAD (95 atoms): 643 s on 8 vCPUs (Intel Xeon).", "r²SCAN relaxations and responses to fields and strains, for 2 phases, in our DFT code (95 atoms): 2,070 s on 16 vCPUs (Intel Xeon).", "the phases relaxed again in PBEsol, in our DFT code, with steps from PET-MAD (95 atoms): 389 s on 8 vCPUs (Intel Xeon).", "PBEsol relaxations and responses to fields and strains, for 2 phases, in our DFT code (95 atoms): 1,293 s on 16 vCPUs (Intel Xeon).", "the phases relaxed again in LDA, in our DFT code, with steps from PET-MAD (95 atoms): 356 s on 8 vCPUs (AMD EPYC 9755).", "LDA relaxations and responses to fields and strains, for 2 phases, in our DFT code (95 atoms): 2,311 s on 16 vCPUs (Intel Xeon).", "HSE06 single points in our DFT code, with a search for lower electronic states (95 atoms): 22 s on one H100."]}